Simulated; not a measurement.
{"material": "amorphous Si₇₇K₂₃ oxide", "family": "silicate glasses and oxynitrides", "design": {"base": "Si", "second": "K", "second_percent": 23, "third": null, "third_percent": 0, "fourth": null, "fourth_percent": 0, "nitrogen": 0}, "nominal_atomic_percent": {"K": 8.66, "O": 62.34, "Si": 29.0}, "method": "One cell of this glass, which learned potentials quenched from the melt and DFT then relaxed. One cell's values scatter about the glass's. Springs kept the hot anions from pairing. So fast a quench leaves more disorder than a real glass has, and the composition may really crystallise or unmix. VASP then calculated the cells in r²SCAN+rVV10 at one k-point, without spin. A cell counts as relaxed if no force is over 0.15 eV/Å. A learned potential proposes how the ions follow a strain or a field, and directions in which it slides are pinned. That can leave one cell's modulus a fifth too high. The moduli are Voigt's averages, an upper bound. Neighbours are counted within 1.32 times the cation's usual distance to its three nearest anions, and their means are over the cations. The mean bond length averages each kind of bond's median. The formation energy is from the elements' crystals and molecules, whose runs had their own cutoff and k-meshes, with no correction. The electrons' responses are plain r²SCAN's. The spectrum is of independent electrons on a finer mesh, with the empty bands raised by HSE06's shift. Tauc's line is fitted where α is 30,000 to 200,000 per cm, and no gap is given where it ends well below the cells' lowest transitions. The index is at 633 nm, from ε∞ in a finite field, with that spectrum's dispersion.", "check_against_measurements": {"summary": "Against measurements on dense films and bulk glasses of oxides and oxynitrides, this method's mean error, and its root-mean-square error in a change, were: density 1% low and 5% (45 cases); Young's modulus 18% low and 21% (29 cases); index 1% high and 3% (34 cases); dielectric constant κ 3% low and 37% (76 cases); Tauc gap 13% low and 23% (31 cases, and 1 with no value). Over amorphous materials of all sorts, they were 1% high and 2% for 50 bond lengths, and 1% high and 13% for 53 coordination numbers. No formation energy or thermal conductivity was compared.", "properties": {"density": {"bar": "met", "least_change_taken_as_resolved": "12%"}, "Young's modulus": {"bar": "missed, with an error in a change of 21% (23% among films), against a bar of 11% and 64% for predicting no change", "least_change_taken_as_resolved": "26%"}, "refractive index": {"bar": "missed, with an error in a change of 4.1% among films, against a bar of 3.5% and 19% for predicting no change", "least_change_taken_as_resolved": "7%"}, "dielectric constant κ": {"bar": "missed, with an error in a change of 37% (45% among films), against a bar of 15% and 90% for predicting no change", "least_change_taken_as_resolved": "57%"}, "Tauc gap": {"bar": "missed, with an error in a change of 23%, against a bar of 9% and 39% for predicting no change", "least_change_taken_as_resolved": "26%"}, "mean bond length": {"bar": "missed, with an error in a change of 2.7% among films, against a bar of 2% and 22% for predicting no change", "least_change_taken_as_resolved": "4%"}, "mean coordination number": {"bar": "missed, with an error in a change of 13% (15% among films), against a bar of 10% and 69% for predicting no change", "least_change_taken_as_resolved": "17%"}}}, "atoms_in_the_cell": {"K": 8, "O": 62, "Si": 29}, "density_g_per_cm3": 2.231, "youngs_modulus_gpa": 51.235, "mean_coordination": 4.432, "mean_bond_length_angstrom": 1.967, "formation_energy_ev_per_atom": -2.892, "static_dielectric_constant": 4.781, "refractive_index": 1.464, "tauc_gap_ev": 6.577, "bulk_modulus_gpa": 29.263, "shear_modulus_gpa": 21.203, "electronic_dielectric_constant": 2.117, "hse06_gap_between_levels_at_gamma_ev": 5.442, "failures": [], "structure_from_the_learned_potential": {"cubic_cell_side_angstrom": 11.658, "positions_angstrom": {"K": [[6.457, 8.86, 5.388], [5.276, 8.294, 11.328], [4.747, 3.526, 2.016], [2.855, 7.61, 6.096], [10.285, 10.405, 6.107], [2.819, 10.125, 3.499], [10.055, 6.852, 1.41], [7.857, 5.339, 5.057]], "O": [[1.712, 11.573, 0.452], [8.885, 11.645, 10.694], [8.522, 8.706, 6.992], [4.724, 0.022, 8.18], [11.597, 5.332, 6.705], [4.553, 4.626, 8.171], [4.364, 10.015, 9.801], [7.527, 2.321, 11.229], [1.203, 6.613, 8.678], [1.025, 6.639, 1.858], [2.333, 3.46, 8.92], [11.389, 4.817, 2.672], [1.273, 5.739, 4.477], [9.666, 3.258, 3.98], [3.679, 2.393, 6.975], [11.125, 10.36, 11.197], [8.51, 4.96, 10.508], [9.342, 3.945, 1.322], [1.019, 9.211, 1.387], [3.289, 2.24, 4.408], [8.005, 7.223, 9.207], [5.4, 6.359, 1.708], [3.824, 0.785, 10.717], [1.863, 3.648, 2.765], [4.431, 7.823, 3.85], [7.107, 2.837, 6.557], [1.161, 1.12, 3.56], [10.391, 7.233, 8.12], [9.808, 2.972, 10.708], [3.572, 6.522, 9.769], [1.166, 9.912, 5.554], [4.781, 9.004, 7.225], [11.018, 2.171, 2.055], [0.9, 3.224, 5.187], [6.038, 3.59, 4.261], [1.664, 5.082, 10.877], [11.305, 11.202, 2.037], [1.585, 7.666, 11.101], [9.105, 3.616, 8.126], [7.896, 6.319, 2.743], [7.04, 4.469, 0.807], [7.74, 1.482, 4.372], [4.082, 4.131, 10.724], [7.487, 6.961, 0.187], [6.045, 5.832, 9.991], [2.047, 2.487, 11.406], [7.957, 1.359, 8.656], [3.105, 5.682, 2.72], [11.036, 4.896, 9.256], [9.421, 1.732, 6.328], [10.252, 0.67, 4.109], [1.391, 0.641, 9.637], [10.722, 11.44, 8.803], [5.426, 1.156, 5.381], [6.333, 0.195, 10.38], [2.485, 4.754, 6.595], [3.094, 0.036, 5.78], [0.84, 0.481, 7.08], [2.501, 10.211, 7.855], [11.321, 2.357, 8.632], [3.33, 7.951, 1.456], [9.448, 9.293, 9.493]], "Si": [[6.51, 2.353, 5.068], [0.24, 0.869, 8.527], [1.835, 10.929, 6.538], [7.726, 1.044, 10.251], [10.364, 3.601, 2.494], [4.865, 11.594, 9.805], [9.041, 8.157, 8.357], [4.128, 6.938, 2.588], [10.282, 3.463, 9.267], [3.883, 1.434, 5.695], [1.425, 5.303, 2.861], [9.274, 1.833, 4.696], [7.003, 5.961, 1.506], [10.01, 10.68, 10.046], [11.346, 0.871, 2.925], [1.785, 2.577, 3.955], [8.365, 2.36, 7.442], [1.094, 4.75, 5.734], [7.563, 6.239, 10.38], [4.623, 5.263, 9.662], [2.5, 3.743, 10.515], [1.973, 6.482, 10.087], [1.774, 7.812, 1.052], [0.447, 10.597, 0.779], [2.233, 0.93, 10.956], [8.422, 3.699, 11.617], [3.271, 3.785, 7.625], [11.415, 6.02, 8.177], [4.116, 10.087, 8.11]]}}, "structure_relaxed_by_dft": {"cubic_cell_side_angstrom": 11.641, "positions_angstrom": {"K": [[6.425, 8.881, 5.401], [5.271, 8.282, 11.306], [4.736, 3.515, 2.014], [2.847, 7.583, 6.1], [10.268, 10.387, 6.094], [2.808, 10.097, 3.492], [10.056, 6.833, 1.382], [7.828, 5.354, 5.063]], "O": [[1.708, 11.571, 0.461], [8.868, 11.612, 10.692], [8.49, 8.72, 6.986], [4.713, 0.009, 8.169], [11.575, 5.308, 6.688], [4.557, 4.595, 8.16], [4.322, 10.006, 9.811], [7.52, 2.312, 11.223], [1.198, 6.618, 8.649], [1.039, 6.627, 1.84], [2.329, 3.45, 8.914], [11.376, 4.816, 2.664], [1.276, 5.729, 4.467], [9.665, 3.261, 3.99], [3.667, 2.373, 6.962], [11.123, 10.343, 11.174], [8.502, 4.948, 10.496], [9.323, 3.937, 1.329], [1.04, 9.204, 1.385], [3.294, 2.228, 4.39], [8.006, 7.213, 9.2], [5.402, 6.35, 1.717], [3.812, 0.806, 10.699], [1.858, 3.635, 2.741], [4.415, 7.81, 3.862], [7.088, 2.826, 6.549], [1.174, 1.102, 3.538], [10.366, 7.224, 8.079], [9.8, 2.964, 10.695], [3.573, 6.512, 9.736], [1.157, 9.889, 5.538], [4.758, 8.96, 7.252], [10.999, 2.167, 2.055], [0.898, 3.207, 5.166], [6.022, 3.593, 4.253], [1.657, 5.095, 10.858], [11.27, 11.178, 2.031], [1.6, 7.679, 11.068], [9.076, 3.623, 8.12], [7.912, 6.309, 2.733], [7.028, 4.463, 0.806], [7.738, 1.49, 4.362], [4.073, 4.132, 10.719], [7.474, 6.953, 0.189], [6.041, 5.824, 9.971], [2.026, 2.497, 11.404], [7.942, 1.353, 8.651], [3.111, 5.661, 2.712], [11.018, 4.902, 9.244], [9.407, 1.728, 6.334], [10.247, 0.673, 4.117], [1.386, 0.652, 9.617], [10.698, 11.439, 8.786], [5.427, 1.144, 5.362], [6.318, 0.191, 10.37], [2.481, 4.74, 6.587], [3.098, 0.018, 5.773], [0.838, 0.488, 7.054], [2.476, 10.197, 7.853], [11.303, 2.371, 8.602], [3.342, 7.931, 1.451], [9.452, 9.273, 9.48]], "Si": [[6.501, 2.351, 5.055], [0.239, 0.88, 8.503], [1.828, 10.909, 6.524], [7.715, 1.034, 10.244], [10.351, 3.601, 2.497], [4.848, 11.578, 9.797], [9.026, 8.153, 8.34], [4.127, 6.922, 2.593], [10.265, 3.467, 9.253], [3.881, 1.419, 5.679], [1.428, 5.295, 2.848], [9.271, 1.837, 4.703], [6.999, 5.953, 1.508], [10.004, 10.665, 10.03], [11.331, 0.864, 2.922], [1.789, 2.566, 3.935], [8.346, 2.357, 7.44], [1.094, 4.733, 5.718], [7.558, 6.228, 10.365], [4.622, 5.251, 9.644], [2.487, 3.748, 10.508], [1.974, 6.488, 10.055], [1.784, 7.803, 1.04], [0.451, 10.582, 0.78], [2.219, 0.943, 10.941], [8.411, 3.688, 11.608], [3.265, 3.766, 7.614], [11.394, 6.015, 8.15], [4.089, 10.059, 8.118]]}}, "run_times": ["melt and quench on the learned potential PET-MAD-S 1.6 (with VASP's single points, to correct its pressure), 6 runs (99 to 102 atoms): 3,376 to 7,270 s each on 4 vCPUs (AMD EPYC, Intel Xeon).", "r²SCAN+rVV10 relaxation in VASP, 6 runs (99 to 102 atoms): 261 to 1,187 s each on 16 vCPUs (AMD EPYC, Intel Xeon).", "r²SCAN response to a field in VASP, 4 runs (99 to 102 atoms): 767 to 3,184 s each on 16 vCPUs (AMD EPYC, Intel Xeon).", "r²SCAN+rVV10 force constants in VASP, 4 runs (99 to 102 atoms): 482 to 927 s each on 16 vCPUs (AMD EPYC, Intel Xeon).", "r²SCAN+rVV10 elastic constants in VASP, 6 runs (99 to 102 atoms): 742 to 1,034 s each on 16 vCPUs (AMD EPYC, Intel Xeon).", "HSE06 levels in VASP, 4 runs (99 to 102 atoms): 135 to 214 s each on 16 vCPUs (AMD EPYC, Intel Xeon).", "r²SCAN optical spectrum in VASP, 4 runs (99 to 102 atoms): 458 to 575 s each on 16 vCPUs (AMD EPYC, Intel Xeon).", "r²SCAN response to a field in VASP (again, by damped steps, as the Born charges had missed their sum rule) (102 atoms): 1,665 s on 16 vCPUs (Intel Xeon)."]}